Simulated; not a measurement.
{"formula": "Bi3(TeO6)(BO3)", "space_group": "P6_3", "property": "the band gap in LAK, TASK, mTASK or HLE17, semilocal stand-ins for a hybrid", "method": {"name": "a meta-GGA made for gaps, starting from the crystal as relaxed in r²SCAN", "program": "VASP 6.6.1", "settings": {"functional": "mTASK"}, "run_in": "mTASK", "in_general": "Each meta-GGA is self-consistent on the ground state's structure and magnetic order, without spin–orbit coupling. Against measured gaps, our mean signed errors for s–p semiconductors and for insulators over 4.5 eV were: TASK +0.1 and −0.5 eV, mTASK +0.4 and +0.5, LAK −0.2 and −2.4, HLE17 −0.3 and −1.7, and r²SCAN −0.6 and −2.5. All were low for oxides with empty d shells, and TASK averaged −0.7 in oxides and fluorides. VASP gives the levels, and our own scripts find the band edges. Any check in GPAW calls Libxc through a wrapper of our own for LAK and HLE17, and makes some of its PAW files afresh.", "caveats": ["With Tl, Pb or Bi, mTASK's gaps lay 1.0 eV over the measured ones on average in our six tests, partly for want of spin–orbit coupling."]}, "notes": ["With Tl, Pb or Bi, mTASK's gaps lay 1.0 eV over the measured ones on average in our six tests, partly for want of spin–orbit coupling."], "structure": {"cell": {"a": 8.798, "c": 5.87}, "sites": [["Bi", "6c", 0.0491, 0.3466, 0], ["B", "2a", 0, 0, 0.1851], ["Te", "2b", "1/3", "2/3", 0.5275], ["O", "6c", 0.079, 0.1799, 0.6798], ["O", "6c", 0.1249, 0.5842, 0.7161], ["O", "6c", 0.2141, 0.7538, 0.3395]], "relaxed_in": "r²SCAN", "starting_structure": "a measured one from the Crystallography Open Database"}, "values": {"band_gap_in_mTASK_in_eV": 4.25, "excess_of_the_least_direct_gap_over_the_band_gap_in_mTASK_in_eV": 0.19}, "notes_on_the_results": {"notes": ["Band gap in mTASK, by VASP, on the structure that r²SCAN gave: 4.25 eV, indirect, from a point near k = (0, 0, 0.17) to a point near k = (0, 0, 0.43). At their nearest, the two edges' k-points lie 0.28 Å⁻¹ apart. The least direct gap is 4.44 eV, at a point near k = (0, 0, 0.29). Here k is in the reciprocal axes of the conventional cell.", "Band gap in r²SCAN itself, by our DFT code in the ground state: 3.33 eV, indirect, from a point near k = (0, 0, 0.16) to Γ."]}, "run_times": {"this_calculation": ["VASP, mTASK ground state and band-edge search (28 atoms, 36 k-points): 16 min on 16 vCPUs (AMD EPYC)."]}}